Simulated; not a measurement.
{"formula": "LuCuSi", "space_group": "P6_3/mmc", "property": "Bader charges", "method": {"name": "r²SCAN, with Bader's analysis of the density", "program": "our DFT code", "known_error": "In our tests on over 100 crystals, our DFT code's and VASP's mean charges of an element differed by 0.01 e in the median, and by about 0.3 e at most, in perchlorates, where our DFT code's match a calculation with all the electrons."}, "notes": ["A Bader charge is not an oxidation state: in a salt it's usually smaller, and in an alloy it also counts how the atoms share the space.", "Our own script averages the atoms' charges, and gives any maximum of the density on a bond between two like atoms of a non-metal or metalloid to those atoms.", "Electrons between the atoms, as in an electride, count as an atom's unless the density has a maximum there."], "values": {"mean_charges_e": {"Lu": 1.68, "Cu": -0.65, "Si": -1.03}, "mean_basin_volumes_Å3": {"Lu": 14.4, "Cu": 16.2, "Si": 21.4}}, "structure": {"cell": {"a": 4.066, "c": 7.275}, "sites": [["Lu", "2a", 0, 0, 0], ["Cu", "2c", "1/3", "2/3", 0.25], ["Si", "2d", "1/3", "2/3", 0.75]], "relaxed_in": "r²SCAN", "starting_structure": "a measured one from the Crystallography Open Database"}, "ground_state": {"method": "r²SCAN", "program": "our DFT code", "energy_above_hull_meV_per_atom": 0, "magnetic_order": "none"}, "run_times": {"this_property": ["Our DFT code, r²SCAN single point with Bader charges (6 atoms, 1,008 k-points): 14 s on 4 vCPUs (AMD EPYC)."]}}